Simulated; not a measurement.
{"formula": "NaFeF3", "space_group": "Pnma", "property": "a calculation that gave no result", "of": {"calculation": "magnetocrystalline anisotropy", "settings": {"functional": "r2SCAN", "self-consistent": false}}, "method": {"name": "magnetocrystalline anisotropy, for the crystal as relaxed in r²SCAN+U (U = 2.5 eV on Fe)", "program": "dft"}, "notes": ["The remaining notes are on the crystal's structure and ground state.", "In our tests on five chlorides and bromides, the gap in r²SCAN with a U was up to 1.5 eV too narrow. We have tested no fluoride, whose gap may be several eV too narrow.", "r²SCAN+U can choose the wrong magnetic order, or give one to a crystal that really has none."], "structure": {"cell": {"a": 5.639, "b": 7.923, "c": 5.427}, "sites": [["Na", "4c", 0.0581, 0.25, 0.4831], ["Fe", "4a", 0, 0, 0], ["F", "4c", 0.4443, 0.25, 0.6193], ["F", "8d", 0.2069, 0.5636, 0.6868]], "relaxed_in": "r²SCAN+U (U = 2.5 eV on Fe)", "starting_structure": "a calculated one from the Materials Project"}, "ground_state": {"method": "r²SCAN+U", "program": "dft", "energy_above_hull_meV_per_atom": 0, "magnetic_order": "antiferromagnetic"}, "notes_on_the_results": {"notes": ["The anisotropy is not settled, since the spins' response to spin–orbit coupling comes out unstable. An unstable response may be the method's fault, or the calculated collinear order may be no minimum."]}, "run_times": {"this_calculation": ["r²SCAN single point with force-theorem magnetic anisotropy, stopped by an error, 3 runs (20 atoms, 54 k-points, spin-polarised): 36 to 91 s each on 16 vCPUs (AMD EPYC), summing to 2.8 min."]}}